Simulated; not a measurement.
{"subject": "A step of wet etching: the Si–Sb bond of Si(OH)₃–SbH₂, attacked in water by peracetic acid, as an oxidant, with 3 further water molecules", "context": "The cluster is a free molecule that stands for one site of antimony-doped silicon, with no lattice to hold it. The etchant is met in mixtures of HF, H₂O₂ and acetic acid. Clusters and etchants are crossed systematically, so this needn't be a workable etch, and one step's rate isn't a film's etch rate.", "cluster_smiles": "O[Si:1](O)(O)[SbH2:2]", "etchant_smiles": "[OH:3][O:4]C(C)=O", "numbered_atoms": "1 is the centre, 2 leaves it, and 3 or an atom like it attacks, and parts from 4. Protons on N, O, S and halogens are free to move, so the names are of the starting forms.", "total_charge": 0, "method": {"search": "A learned potential (OrbMol-v2), with a correction for the solvent that we fitted to DFT, searched at random for the complexes, intermediates and saddles, with protons passing directly or by way of the other molecules. It kept only paths on which the named etchant breaks the named bond, though a water may bind the centre too, and which leave the cluster's other bonds whole. So an attack by another of the molecules, on another bond or on a capping group may be faster. Most of that search ran on a quicker network that we taught to copy the potential, which then refined the lowest. A further search sought only a 1,2-shift, in which the oxidant's O binds one end of the bond, and the other end moves on to it as the oxidant splits. All structures are closed shells, so no path by way of radicals, or of the solid's own electrons and holes, was searched.", "structures_and_vibrations": "B3LYP-D4 in PySCF, in a C-PCM continuum of water with SMD's radii (but at least 2 Å for metals), then converged the lowest candidates, followed each saddle downhill to both its ends by relaxations in short steps, and gave the vibrations, by differences of its forces. Its basis is def2-SVP on H to F, and def2-TZVP on heavier atoms without the main groups' f functions, with diffuse functions on N, chalcogens and halogens. Every structure, vibration and energy here is from DFT or beyond. ", "energies": "Final energies are single points by PySCF, in the def2-TZVPD basis with density fitting, in SMD's continuum of water at 25 °C, with SMD18's radii for Br and I and at least 2 Å for each metal. Elements past Kr have def2's scalar-relativistic core potentials, and there is no other relativity, no spin–orbit coupling and no counterpoise correction. The second continuum is C-PCM, with 1.2 times the van der Waals radii (1.32 Å for H, and at least 2.4 Å for metals) and no surface tensions. The values in a vacuum are on the same structures. There most ions with two or more negative charges don't bind their last electrons, which only the basis holds in. CCSD(T) is a composite estimate of its basis limit in a vacuum, with ωB97M-V's solvation energy added: Hartree–Fock in quadruple zeta, MP2's correlation extrapolated from triple and quadruple zeta (both by PySCF), and Psi4's DLPNO-CCSD(T) less its local MP2 in triple zeta, with its normal cut-offs, but for a tight one on pairs and looser ones on triples. The bases are jun-cc-pV(n+d)Z for H, B to F and Al to Cl, cc-pwCVnZ for the d block, and aug-cc-pwCVnZ less its highest diffuse shell for the heavier p block, with core potentials from Cu on. The d block's outer cores and the heavier p block's d shells are correlated, and other cores are frozen. On 14 small reactions of ours, the local approximation was 0.014 eV (0.6% of their mean size) from canonical CCSD(T) on average, and at most 0.04 eV (3%), and bound every complex a little too weakly.", "charges_and_bond_orders": "Charges, Wiberg's bond orders (both in intrinsic atomic orbitals) and frontier levels are ωB97M-V's in SMD. Atoms are numbered by their lines in that point's own structure, and angles are in degrees.", "free_energies": "A free energy adds to each method's energy the zero-point and thermal terms of a rigid rotor and harmonic oscillator, with Grimme's free-rotor entropy for soft modes, at 1 mol/L. Each state is the lowest arrangement that was found for it, with no symmetry number or entropy of conformers, so values are for one bond. Changes of conformer and of hydrogen bonds, the moves of protons away from an intermediate's centre or within the reactants' and products' complexes, and a metal's uptake of water are all taken to be fast.", "barriers_and_rates": "The barrier is the largest rise in free energy along the path, from the separate reactants, their complex, or any intermediate that is reached before that rise's top. B3LYP-D4, with estimated thermal terms, judges which minima off the path are so reached. But where such a minimum seemed deep enough to raise the barrier, and its way in lay within about 30 kJ/mol of that top, ωB97M-V at 25 °C settles it for all methods. Every method's barrier is along the path that is lowest by ωB97M-V, which needn't be its own lowest. Rates are Eyring's, with no tunnelling or recrossing. The continuum is that of pure water at 25 °C at every temperature, which is a rough stand-in for a hot or concentrated bath, and its own entropy is counted in the energy. Bringing molecules together costs a gas's entropy here, so a barrier from the separate reactants probably grows too fast with temperature, by roughly 15 kJ/mol in 100 K, and these rates give no reliable activation energy."}, "known_errors": "These calculations missed their check against measurements, in every method. On 31 measured rates of molecules in water, ωB97M-V's barriers are 13 kJ/mol (17%) off on average, which is over a hundredfold in rate. It orders 49 of 53 clearly different pairs of molecules' rates rightly, but its differences are about as far off as the measured ones are large. Against 19 etch rates of Si, Ge and their compounds, each taken as one site's barrier, it's 27 kJ/mol (30%) off, and orders only 16 of 21 clear pairs rightly, so it doesn't predict selectivities. Its 22 activation energies are 30 kJ/mol (51%) too low on average. No molecule tested an oxidation, fluoride's attack on Si, or any bond of Si or Ge but Si–O, and nothing tested HfO₂, ZrO₂, a low-k film or any III–V compound but AlN. In our oxidations by peroxides, ωB97M-V is on average 14 kJ/mol (about 12% of the barrier) above CCSD(T) at 100 highest saddles whose O–O is over 1.7 Å, by up to 49, but on average level with it at 292 shorter ones. So a barrier with a long O–O is probably too high, and its choice between two mechanisms with unlike O–O lengths is unreliable. The products' complex is the lowest oxidised form that was found, which may lie further steps beyond the last saddle. In our own tests, three new searches in place of the one, with an earlier and less thorough way of following them up, moved 102 barriers by 4 kJ/mol (6%) on average, 13 of them by over 10, and by at most 26. Converging and vibrating the structures again in a triple-zeta basis on every atom moved 21 smaller cases' barriers by 1.2 kJ/mol (1.4%) on average, and by at most 4. The forces leave out the grid's response. Adding it, on a finer grid, moved 34 structures' free energies by 0.3 kJ/mol on average (0.4% of a typical barrier), and by at most 3.", "separate_reactants": {"about": "The zero of every level is the cluster alone at 1 mol/L, and the etchant together with its waters at 1 mol/L, each in the continuum.", "cluster": {"centre": "Si2", "centre's_charge": 1.55, "centre's_neighbours": [{"atoms": "Si2–Sb5", "group": "SbH₂, which leaves", "length_ang": 2.591, "bond_order": 0.91, "charge": 0.13}, {"atoms": "Si2–O1", "group": "OH", "length_ang": 1.649, "bond_order": 0.73, "charge": -0.92, "hydrogen_bonds_accepted": 0, "angle_from_the_leaving_atom": 112}, {"atoms": "Si2–O3", "group": "OH", "length_ang": 1.649, "bond_order": 0.73, "charge": -0.92, "hydrogen_bonds_accepted": 0, "angle_from_the_leaving_atom": 112}, {"atoms": "Si2–O4", "group": "OH", "length_ang": 1.649, "bond_order": 0.74, "charge": -0.92, "hydrogen_bonds_accepted": 0, "angle_from_the_leaving_atom": 115}], "highest_filled_eV": -8.813, "lowest_empty_eV": 0.687}, "etchant_with_its_waters": {"molecules": "C₂H₄O₃ + 3 H₂O", "highest_filled_eV": -11.032}}, "mechanism": "oxidation in one step", "lowest_path_found": [{"point": "the reactants' complex", "molecules": "SbSiH₅O₃ + C₂H₄O₃ + 3 H₂O", "free_energy_at_25_C_kJ_per_mol": {"ωB97M-V": 21.5, "PBE0-D3(BJ)": 17.8, "r²SCAN-D4": 16.6, "LC-ωPBE-D3(BJ)": 21.8, "ωB97M-V in C-PCM": 19.9}, "energy_without_thermal_terms_by_ωB97M-V_kJ_per_mol": -40.6, "centre": "Si2", "centre's_charge": 1.54, "centre's_neighbours": [{"atoms": "Si2–Sb5", "group": "SbH₂, which leaves", "length_ang": 2.592, "bond_order": 0.91, "charge": 0.11}, {"atoms": "Si2–O1", "group": "OH", "length_ang": 1.649, "bond_order": 0.72, "charge": -0.9, "hydrogen_bonds_accepted": 1, "angle_from_the_leaving_atom": 112}, {"atoms": "Si2–O3", "group": "OH", "length_ang": 1.654, "bond_order": 0.73, "charge": -0.92, "hydrogen_bonds_accepted": 0, "angle_from_the_leaving_atom": 115}, {"atoms": "Si2–O4", "group": "OH", "length_ang": 1.64, "bond_order": 0.77, "charge": -0.94, "hydrogen_bonds_accepted": 0, "angle_from_the_leaving_atom": 110}]}, {"point": "saddle 1", "what": "Between the two ends of its descents, Si2–O6 forms, Sb5–O6 forms, Si2–Sb5 breaks, O6–O7 breaks and H19 moves from O6 to O13.", "unstable_mode_per_cm": "402i", "that_mode_mostly_changes": ["O6–H19", "O13–H19"], "free_energy_at_25_C_kJ_per_mol": {"ωB97M-V": 74.1, "PBE0-D3(BJ)": 71.1, "r²SCAN-D4": 55.3, "LC-ωPBE-D3(BJ)": 77.7, "ωB97M-V in C-PCM": 78.9}, "energy_without_thermal_terms_by_ωB97M-V_kJ_per_mol": 15.7, "centre": "Si2", "centre's_charge": 1.52, "centre's_neighbours": [{"atoms": "Si2–Sb5", "group": "SbH₂, which leaves", "length_ang": 2.622, "bond_order": 0.85, "charge": 0.09}, {"atoms": "Si2–O1", "group": "OH", "length_ang": 1.662, "bond_order": 0.72, "charge": -0.93, "hydrogen_bonds_accepted": 0, "angle_from_the_leaving_atom": 115}, {"atoms": "Si2–O3", "group": "OH", "length_ang": 1.682, "bond_order": 0.68, "charge": -0.88, "hydrogen_bonds_accepted": 1, "angle_from_the_leaving_atom": 125}, {"atoms": "Si2–O4", "group": "OH", "length_ang": 1.709, "bond_order": 0.63, "charge": -0.95, "hydrogen_bonds_accepted": 0, "angle_from_the_leaving_atom": 95}, {"atoms": "Si2–O6", "group": "O(O)", "length_ang": 2.081, "bond_order": 0.31, "charge": -0.45, "hydrogen_bonds_accepted": 1, "angle_from_the_leaving_atom": 82}], "other_changing_bonds": [{"atoms": "Sb5–O6", "length_ang": 3.127, "bond_order": 0.05}, {"atoms": "O6–O7", "length_ang": 1.468, "bond_order": 0.92}, {"atoms": "O6–H19", "length_ang": 1.269, "bond_order": 0.36}, {"atoms": "O13–H19", "length_ang": 1.158, "bond_order": 0.47}]}, {"point": "the products' complex", "molecules": "SbSiH₅O₄ + C₂H₄O₂ + 3 H₂O", "free_energy_at_25_C_kJ_per_mol": {"ωB97M-V": -425.7, "PBE0-D3(BJ)": -406.0, "r²SCAN-D4": -414.3, "LC-ωPBE-D3(BJ)": -421.1, "ωB97M-V in C-PCM": -410.7}, "energy_without_thermal_terms_by_ωB97M-V_kJ_per_mol": -492.1, "centre": "Si2", "centre's_charge": 1.91, "centre's_neighbours": [{"atoms": "Si2–Sb5", "group": "SbH₂(O), which leaves", "length_ang": 3.4, "bond_order": 0, "charge": 0.85}, {"atoms": "Si2–O1", "group": "OH", "length_ang": 1.631, "bond_order": 0.77, "charge": -0.94, "hydrogen_bonds_accepted": 0}, {"atoms": "Si2–O3", "group": "OH", "length_ang": 1.637, "bond_order": 0.75, "charge": -0.94, "hydrogen_bonds_accepted": 0}, {"atoms": "Si2–O4", "group": "OH", "length_ang": 1.642, "bond_order": 0.74, "charge": -0.94, "hydrogen_bonds_accepted": 0}, {"atoms": "Si2–O6", "group": "O(Sb)", "length_ang": 1.639, "bond_order": 0.73, "charge": -0.98, "hydrogen_bonds_accepted": 1}]}], "barrier": {"at_25_C_kJ_per_mol": {"ωB97M-V": 74.1, "PBE0-D3(BJ)": 71.1, "r²SCAN-D4": 55.3, "LC-ωPBE-D3(BJ)": 77.7, "ωB97M-V in C-PCM": 78.9}, "range_over_the_methods_kJ_per_mol": 23.6, "that_range_as_percent_of_ωB97M-V's_barrier": 32, "by_ωB97M-V_it_runs": "from the separate reactants to saddle 1", "its_parts_by_ωB97M-V_kJ_per_mol": {"energy_in_a_vacuum": 17.2, "the_continuum": -1.5, "zero_point_energy": 1.0, "thermal_enthalpy": -2.6, "minus_T_times_entropy": 59.9}, "the_same_rise_by_the_structures'_B3LYP-D4_kJ_per_mol": 72.8}, "rates": [{"celsius": 25, "barrier_by_ωB97M-V_kJ_per_mol": 74.1, "log10_of_the_rate_per_second_with_1_mol_per_L_of_etchant": {"ωB97M-V": -0.2, "PBE0-D3(BJ)": 0.3, "r²SCAN-D4": 3.1, "LC-ωPBE-D3(BJ)": -0.8, "ωB97M-V in C-PCM": -1.0}, "log10_of_the_dilute_rate_constant_from_the_separate_reactants_by_ωB97M-V_L_per_mol_s": -0.2}, {"celsius": 80, "barrier_by_ωB97M-V_kJ_per_mol": 85.5, "log10_of_the_rate_per_second_with_1_mol_per_L_of_etchant": {"ωB97M-V": 0.2, "PBE0-D3(BJ)": 0.7, "r²SCAN-D4": 3.0, "LC-ωPBE-D3(BJ)": -0.3, "ωB97M-V in C-PCM": -0.5}}], "another_path": {"mechanism": "oxidation in several steps", "points": ["the reactants' complex", {"point": "saddle 2", "what": "Between the two ends of its descents, Si2–O6 forms and H23 moves from O6 to O11.", "unstable_mode_per_cm": "260i", "that_mode_mostly_changes": ["O6–H23", "O11–H23"], "free_energy_at_25_C_kJ_per_mol": {"ωB97M-V": 73.5, "PBE0-D3(BJ)": 69.8, "r²SCAN-D4": 59.0, "LC-ωPBE-D3(BJ)": 74.0, "ωB97M-V in C-PCM": 85.2}, "energy_without_thermal_terms_by_ωB97M-V_kJ_per_mol": 10.9, "note": "By ωB97M-V, with the thermal terms, it lies under a neighbouring minimum, and so is no barrier from that side.", "centre": "Si2", "centre's_charge": 1.52, "centre's_neighbours": [{"atoms": "Si2–Sb5", "group": "SbH₂, which leaves", "length_ang": 2.616, "bond_order": 0.86, "charge": 0.09}, {"atoms": "Si2–O1", "group": "OH", "length_ang": 1.709, "bond_order": 0.63, "charge": -0.95, "hydrogen_bonds_accepted": 0, "angle_from_the_leaving_atom": 96}, {"atoms": "Si2–O3", "group": "OH", "length_ang": 1.663, "bond_order": 0.73, "charge": -0.92, "hydrogen_bonds_accepted": 0, "angle_from_the_leaving_atom": 121}, {"atoms": "Si2–O4", "group": "OH", "length_ang": 1.681, "bond_order": 0.68, "charge": -0.88, "hydrogen_bonds_accepted": 1, "angle_from_the_leaving_atom": 119}, {"atoms": "Si2–O6", "group": "O(O)", "length_ang": 2.107, "bond_order": 0.3, "charge": -0.46, "hydrogen_bonds_accepted": 1, "angle_from_the_leaving_atom": 83}], "other_changing_bonds": [{"atoms": "O6–H23", "length_ang": 1.302, "bond_order": 0.33}, {"atoms": "O11–H23", "length_ang": 1.129, "bond_order": 0.5}]}, {"point": "intermediate 1", "what": "an adduct", "molecules": "SbSiC₂H₈O₆⁻ + H₃O⁺ + 2 H₂O", "free_energy_at_25_C_kJ_per_mol": {"ωB97M-V": 74.5, "PBE0-D3(BJ)": 69.5, "r²SCAN-D4": 53.8, "LC-ωPBE-D3(BJ)": 77.8, "ωB97M-V in C-PCM": 86.9}, "energy_without_thermal_terms_by_ωB97M-V_kJ_per_mol": 11.1, "centre": "Si2", "centre's_charge": 1.54, "centre's_neighbours": [{"atoms": "Si2–Sb5", "group": "SbH₂, which leaves", "length_ang": 2.644, "bond_order": 0.8, "charge": 0.05}, {"atoms": "Si2–O1", "group": "OH", "length_ang": 1.675, "bond_order": 0.71, "charge": -0.93, "hydrogen_bonds_accepted": 0, "angle_from_the_leaving_atom": 122}, {"atoms": "Si2–O3", "group": "OH", "length_ang": 1.729, "bond_order": 0.6, "charge": -0.96, "hydrogen_bonds_accepted": 0, "angle_from_the_leaving_atom": 92}, {"atoms": "Si2–O4", "group": "OH", "length_ang": 1.69, "bond_order": 0.66, "charge": -0.88, "hydrogen_bonds_accepted": 1, "angle_from_the_leaving_atom": 120}, {"atoms": "Si2–O6", "group": "O(O)", "length_ang": 1.897, "bond_order": 0.43, "charge": -0.5, "hydrogen_bonds_accepted": 1, "angle_from_the_leaving_atom": 82}]}, {"point": "saddle 3", "what": "Between the two ends of its descents, Sb5–O6 forms, Si2–Sb5 breaks, O6–O7 breaks, H19 moves from O11 to O7 and H24 moves from O12 to O11.", "unstable_mode_per_cm": "228i", "that_mode_mostly_changes": ["O6–O7", "Sb5–O6", "Si2–O6"], "free_energy_at_25_C_kJ_per_mol": {"ωB97M-V": 81.2, "PBE0-D3(BJ)": 71.9, "r²SCAN-D4": 48.3, "LC-ωPBE-D3(BJ)": 89.5, "ωB97M-V in C-PCM": 94.5}, "energy_without_thermal_terms_by_ωB97M-V_kJ_per_mol": 14.7, "centre": "Si2", "centre's_charge": 1.58, "centre's_neighbours": [{"atoms": "Si2–Sb5", "group": "SbH₂, which leaves", "length_ang": 2.679, "bond_order": 0.73, "charge": 0.04}, {"atoms": "Si2–O1", "group": "OH", "length_ang": 1.696, "bond_order": 0.65, "charge": -0.88, "hydrogen_bonds_accepted": 1, "angle_from_the_leaving_atom": 121}, {"atoms": "Si2–O3", "group": "OH", "length_ang": 1.674, "bond_order": 0.71, "charge": -0.93, "hydrogen_bonds_accepted": 0, "angle_from_the_leaving_atom": 123}, {"atoms": "Si2–O4", "group": "OH", "length_ang": 1.727, "bond_order": 0.6, "charge": -0.95, "hydrogen_bonds_accepted": 0, "angle_from_the_leaving_atom": 90}, {"atoms": "Si2–O6", "group": "O(O)", "length_ang": 1.816, "bond_order": 0.5, "charge": -0.53, "hydrogen_bonds_accepted": 1, "angle_from_the_leaving_atom": 78}], "other_changing_bonds": [{"atoms": "Sb5–O6", "length_ang": 2.92, "bond_order": 0.1}, {"atoms": "O6–O7", "length_ang": 1.546, "bond_order": 0.84}, {"atoms": "O11–H24", "length_ang": 1.463, "bond_order": 0.23}, {"atoms": "O12–H24", "length_ang": 1.051, "bond_order": 0.61}]}, "the products' complex"], "barrier_at_25_C_kJ_per_mol": {"ωB97M-V": 81.2, "PBE0-D3(BJ)": 71.9, "r²SCAN-D4": 59.0, "LC-ωPBE-D3(BJ)": 89.5, "ωB97M-V in C-PCM": 94.5}}, "a_third_path": {"mechanism": "oxidation in several steps", "points": ["the reactants' complex", {"point": "saddle 4", "what": "Between the two ends of its descents, Sb5–O6 forms and O6–O7 breaks.", "unstable_mode_per_cm": "512i", "that_mode_mostly_changes": ["O6–O7", "Sb5–O6"], "free_energy_at_25_C_kJ_per_mol": {"ωB97M-V": 84.6, "PBE0-D3(BJ)": 63.0, "r²SCAN-D4": 36.8, "LC-ωPBE-D3(BJ)": 99.3, "ωB97M-V in C-PCM": 85.8}, "energy_without_thermal_terms_by_ωB97M-V_kJ_per_mol": 24.8, "centre": "Si2", "centre's_charge": 1.57, "centre's_neighbours": [{"atoms": "Si2–Sb5", "group": "SbH₂(O), which leaves", "length_ang": 2.595, "bond_order": 0.86, "charge": 0.22}, {"atoms": "Si2–O1", "group": "OH", "length_ang": 1.632, "bond_order": 0.77, "charge": -0.94, "hydrogen_bonds_accepted": 0, "angle_from_the_leaving_atom": 109}, {"atoms": "Si2–O3", "group": "OH", "length_ang": 1.647, "bond_order": 0.74, "charge": -0.91, "hydrogen_bonds_accepted": 0, "angle_from_the_leaving_atom": 115}, {"atoms": "Si2–O4", "group": "OH", "length_ang": 1.638, "bond_order": 0.76, "charge": -0.94, "hydrogen_bonds_accepted": 0, "angle_from_the_leaving_atom": 108}], "other_changing_bonds": [{"atoms": "Sb5–O6", "length_ang": 2.624, "bond_order": 0.23}, {"atoms": "O6–O7", "length_ang": 1.666, "bond_order": 0.74}]}, {"point": "intermediate 2", "what": "an intermediate with the bond whole, after the oxidant has split", "molecules": "SbSiH₆O₄⁺ + C₂H₃O₂⁻ + 3 H₂O", "free_energy_at_25_C_kJ_per_mol": {"ωB97M-V": -238.3, "PBE0-D3(BJ)": -243.4, "r²SCAN-D4": -245.1, "LC-ωPBE-D3(BJ)": -254.4, "ωB97M-V in C-PCM": -207.1}, "energy_without_thermal_terms_by_ωB97M-V_kJ_per_mol": -302.0, "centre": "Si2", "centre's_charge": 1.71, "centre's_neighbours": [{"atoms": "Si2–Sb5", "group": "SbH₂(O), which leaves", "length_ang": 2.674, "bond_order": 0.61, "charge": 1.08}, {"atoms": "Si2–O1", "group": "OH", "length_ang": 1.607, "bond_order": 0.82, "charge": -0.93, "hydrogen_bonds_accepted": 0, "angle_from_the_leaving_atom": 106}, {"atoms": "Si2–O3", "group": "OH", "length_ang": 1.603, "bond_order": 0.84, "charge": -0.94, "hydrogen_bonds_accepted": 0, "angle_from_the_leaving_atom": 100}, {"atoms": "Si2–O4", "group": "OH", "length_ang": 1.603, "bond_order": 0.84, "charge": -0.92, "hydrogen_bonds_accepted": 0, "angle_from_the_leaving_atom": 106}]}, {"point": "saddle 5", "what": "Between the two ends of its descents, H15 moves from O3 to O7.", "unstable_mode_per_cm": "591i", "that_mode_mostly_changes": ["O7–H15", "O3–H15"], "free_energy_at_25_C_kJ_per_mol": {"ωB97M-V": -239.9, "PBE0-D3(BJ)": -240.8, "r²SCAN-D4": -247.0, "LC-ωPBE-D3(BJ)": -254.5, "ωB97M-V in C-PCM": -216.9}, "energy_without_thermal_terms_by_ωB97M-V_kJ_per_mol": -295.4, "note": "By ωB97M-V, with the thermal terms, it lies under a neighbouring minimum, and so is no barrier from that side.", "centre": "Si2", "centre's_charge": 1.68, "centre's_neighbours": [{"atoms": "Si2–Sb5", "group": "SbH₂(O), which leaves", "length_ang": 2.65, "bond_order": 0.64, "charge": 1.1}, {"atoms": "Si2–O1", "group": "OH", "length_ang": 1.608, "bond_order": 0.82, "charge": -0.92, "hydrogen_bonds_accepted": 0, "angle_from_the_leaving_atom": 104}, {"atoms": "Si2–O3", "group": "OH", "length_ang": 1.587, "bond_order": 0.89, "charge": -0.96, "hydrogen_bonds_accepted": 1, "angle_from_the_leaving_atom": 106}, {"atoms": "Si2–O4", "group": "OH", "length_ang": 1.629, "bond_order": 0.77, "charge": -0.89, "hydrogen_bonds_accepted": 0, "angle_from_the_leaving_atom": 105}], "other_changing_bonds": [{"atoms": "O3–H15", "length_ang": 1.167, "bond_order": 0.45}, {"atoms": "O7–H15", "length_ang": 1.253, "bond_order": 0.38}]}, {"point": "intermediate 3", "what": "an intermediate with the bond whole, after the oxidant has split", "molecules": "SbSiH₅O₄ + C₂H₄O₂ + 3 H₂O", "free_energy_at_25_C_kJ_per_mol": {"ωB97M-V": -242.7, "PBE0-D3(BJ)": -246.6, "r²SCAN-D4": -248.8, "LC-ωPBE-D3(BJ)": -255.3, "ωB97M-V in C-PCM": -223.4}, "energy_without_thermal_terms_by_ωB97M-V_kJ_per_mol": -304.7, "centre": "Si2", "centre's_charge": 1.7, "centre's_neighbours": [{"atoms": "Si2–Sb5", "group": "SbH₂(O), which leaves", "length_ang": 2.709, "bond_order": 0.55, "charge": 1.04}, {"atoms": "Si2–O1", "group": "OH", "length_ang": 1.609, "bond_order": 0.82, "charge": -0.92, "hydrogen_bonds_accepted": 0, "angle_from_the_leaving_atom": 103}, {"atoms": "Si2–O3", "group": "OH", "length_ang": 1.625, "bond_order": 0.77, "charge": -0.92, "hydrogen_bonds_accepted": 0, "angle_from_the_leaving_atom": 101}, {"atoms": "Si2–O4", "group": "O", "length_ang": 1.569, "bond_order": 1.0, "charge": -1.04, "hydrogen_bonds_accepted": 2, "angle_from_the_leaving_atom": 103}]}, {"point": "held point 1", "what": "No lower saddle was found for this part, in which Sb5–O7 forms and H16 moves from O10 to O4. In its place this is the structure relaxed with Sb5–O7 held apart, from which DFT falls to the bonded side when it's let go.", "force_left_on_that_bond_eV_per_ang": 0.07, "free_energy_at_25_C_kJ_per_mol": {"ωB97M-V": -226.1, "PBE0-D3(BJ)": -223.2, "r²SCAN-D4": -227.0, "LC-ωPBE-D3(BJ)": -234.5, "ωB97M-V in C-PCM": -191.3}, "energy_without_thermal_terms_by_ωB97M-V_kJ_per_mol": -291.3, "centre": "Si2", "centre's_charge": 1.73, "centre's_neighbours": [{"atoms": "Si2–Sb5", "group": "SbH₂(O), which leaves", "length_ang": 2.766, "bond_order": 0.48, "charge": 1.0}, {"atoms": "Si2–O1", "group": "OH", "length_ang": 1.618, "bond_order": 0.79, "charge": -0.94, "hydrogen_bonds_accepted": 0, "angle_from_the_leaving_atom": 97}, {"atoms": "Si2–O3", "group": "OH", "length_ang": 1.617, "bond_order": 0.8, "charge": -0.93, "hydrogen_bonds_accepted": 0, "angle_from_the_leaving_atom": 98}, {"atoms": "Si2–O4", "group": "O", "length_ang": 1.556, "bond_order": 1.09, "charge": -1.07, "hydrogen_bonds_accepted": 1, "angle_from_the_leaving_atom": 107}], "other_changing_bonds": [{"atoms": "Sb5–O7", "length_ang": 3.648, "bond_order": 0}]}, {"point": "intermediate 4", "what": "an intermediate with the bond whole, after the oxidant has split", "molecules": "SbSiC₂H₉O₆ + 3 H₂O", "free_energy_at_25_C_kJ_per_mol": {"ωB97M-V": -260.3, "PBE0-D3(BJ)": -262.4, "r²SCAN-D4": -266.7, "LC-ωPBE-D3(BJ)": -277.2, "ωB97M-V in C-PCM": -246.1}, "energy_without_thermal_terms_by_ωB97M-V_kJ_per_mol": -326.6, "centre": "Si2", "centre's_charge": 1.68, "centre's_neighbours": [{"atoms": "Si2–Sb5", "group": "SbH₂(O)(O), which leaves", "length_ang": 2.626, "bond_order": 0.67, "charge": 1.09}, {"atoms": "Si2–O1", "group": "OH", "length_ang": 1.609, "bond_order": 0.82, "charge": -0.93, "hydrogen_bonds_accepted": 0, "angle_from_the_leaving_atom": 108}, {"atoms": "Si2–O3", "group": "OH", "length_ang": 1.614, "bond_order": 0.8, "charge": -0.93, "hydrogen_bonds_accepted": 0, "angle_from_the_leaving_atom": 104}, {"atoms": "Si2–O4", "group": "OH", "length_ang": 1.607, "bond_order": 0.83, "charge": -0.93, "hydrogen_bonds_accepted": 0, "angle_from_the_leaving_atom": 104}]}, {"point": "saddle 6", "what": "Between the two ends of its descents, Si2–O7 forms, Si2–Sb5 breaks and Sb5–O10 breaks.", "unstable_mode_per_cm": "119i", "that_mode_mostly_changes": ["Si2–O7"], "free_energy_at_25_C_kJ_per_mol": {"ωB97M-V": -247.9, "PBE0-D3(BJ)": -240.9, "r²SCAN-D4": -246.9, "LC-ωPBE-D3(BJ)": -262.7, "ωB97M-V in C-PCM": -225.0}, "energy_without_thermal_terms_by_ωB97M-V_kJ_per_mol": -316.7, "centre": "Si2", "centre's_charge": 1.64, "centre's_neighbours": [{"atoms": "Si2–Sb5", "group": "SbH₂(O)(O), which leaves", "length_ang": 2.622, "bond_order": 0.68, "charge": 1.11}, {"atoms": "Si2–O1", "group": "OH", "length_ang": 1.62, "bond_order": 0.8, "charge": -0.92, "hydrogen_bonds_accepted": 0, "angle_from_the_leaving_atom": 113}, {"atoms": "Si2–O3", "group": "OH", "length_ang": 1.639, "bond_order": 0.77, "charge": -0.89, "hydrogen_bonds_accepted": 0, "angle_from_the_leaving_atom": 116}, {"atoms": "Si2–O4", "group": "OH", "length_ang": 1.662, "bond_order": 0.69, "charge": -0.92, "hydrogen_bonds_accepted": 0, "angle_from_the_leaving_atom": 97}, {"atoms": "Si2–O7", "group": "O(C)", "length_ang": 2.279, "bond_order": 0.22, "charge": -0.64, "hydrogen_bonds_accepted": 0, "angle_from_the_leaving_atom": 79}], "other_changing_bonds": [{"atoms": "Sb5–O10", "length_ang": 2.317, "bond_order": 0.27}]}, "the products' complex"], "barrier_at_25_C_kJ_per_mol": {"ωB97M-V": 84.6, "PBE0-D3(BJ)": 63.0, "r²SCAN-D4": 36.8, "LC-ωPBE-D3(BJ)": 99.3, "ωB97M-V in C-PCM": 85.8}}, "a_fourth_path": {"mechanism": "oxidation in several steps", "points": ["the reactants' complex", {"point": "saddle 7", "what": "Between the two ends of its descents, Sb5–O6 forms, O6–O7 breaks and H16 moves from O4 to O10.", "unstable_mode_per_cm": "541i", "that_mode_mostly_changes": ["O6–O7", "Sb5–O6"], "free_energy_at_25_C_kJ_per_mol": {"ωB97M-V": 92.8, "PBE0-D3(BJ)": 68.3, "r²SCAN-D4": 38.5, "LC-ωPBE-D3(BJ)": 107.2, "ωB97M-V in C-PCM": 92.6}, "energy_without_thermal_terms_by_ωB97M-V_kJ_per_mol": 33.0, "centre": "Si2", "centre's_charge": 1.56, "centre's_neighbours": [{"atoms": "Si2–Sb5", "group": "SbH₂(O), which leaves", "length_ang": 2.582, "bond_order": 0.88, "charge": 0.26}, {"atoms": "Si2–O1", "group": "OH", "length_ang": 1.634, "bond_order": 0.78, "charge": -0.94, "hydrogen_bonds_accepted": 0, "angle_from_the_leaving_atom": 110}, {"atoms": "Si2–O3", "group": "OH", "length_ang": 1.647, "bond_order": 0.74, "charge": -0.91, "hydrogen_bonds_accepted": 0, "angle_from_the_leaving_atom": 116}, {"atoms": "Si2–O4", "group": "OH", "length_ang": 1.643, "bond_order": 0.73, "charge": -0.9, "hydrogen_bonds_accepted": 1, "angle_from_the_leaving_atom": 107}], "other_changing_bonds": [{"atoms": "Sb5–O6", "length_ang": 2.494, "bond_order": 0.27}, {"atoms": "O6–O7", "length_ang": 1.692, "bond_order": 0.7}]}, "intermediate 3", "held point 1", "intermediate 4", "saddle 6", "the products' complex"], "barrier_at_25_C_kJ_per_mol": {"ωB97M-V": 92.8, "PBE0-D3(BJ)": 68.3, "r²SCAN-D4": 38.5, "LC-ωPBE-D3(BJ)": 107.2, "ωB97M-V in C-PCM": 92.6}}, "net_reaction": {"about": "That bond's reaction with the neutral reagent, between separate molecules in the continuum with no explicit water, each at 1 mol/L but for water, which is pure. The path's own products may differ from these, as by taking up water. Against eight measured equilibria, ωB97M-V's net reactions are 28 kJ/mol (109%) too favourable for the four in which HF replaces a borate's OH, and 6 (47%) off on average for the rest.", "smiles": "CC(=O)OO + O[Si](O)(O)[SbH2] >> CC(=O)O + O[Si](O)(O)[O][SbH2]", "free_energy_at_25_C_kJ_per_mol": {"ωB97M-V": -438.5, "PBE0-D3(BJ)": -413.6, "r²SCAN-D4": -419.7, "LC-ωPBE-D3(BJ)": -433.5, "CCSD(T)": -444.9, "ωB97M-V in C-PCM": -427.0}, "energy_without_thermal_terms_by_ωB97M-V_kJ_per_mol": -444.6}, "other_saddles_or_held_points": {"about": "These are the structures' own B3LYP-D4 energies, with no thermal terms, above the reactants' complex. None is on the paths above.", "list": [{"between": ["the products' complex", "an intermediate with the bond whole, after the oxidant has split"], "is_a_saddle": true, "energy_kJ_per_mol": -251.3, "changing_bonds_ang": ["Si–Sb 2.64", "Si–O 2.25", "Sb–O 2.56"]}, {"between": ["intermediate 2", "an intermediate with the bond whole, after the oxidant has split"], "is_a_saddle": false, "energy_kJ_per_mol": -246.8, "changing_bonds_ang": ["Sb–O 3.65"]}, {"between": ["the products' complex", "intermediate 3"], "is_a_saddle": true, "energy_kJ_per_mol": -239.4, "changing_bonds_ang": ["Si–Sb 2.80", "Si–O 2.66", "O–H 1.51", "O–H 1.03"]}]}, "starts_in_the_search": 10778, "series": ["Si(OH)₃ bound to a dopant, in which what changes is the group that leaves", "Si(OH)₃–SbH₂ with each etchant"], "structures_ang": {"the separate cluster": ["O 0.815 0.222 -1.832", "Si -0.165 0.022 -0.521", "O -1.579 0.790 -0.883", "O -0.522 -1.587 -0.462", "Sb 0.919 0.973 1.632", "H 1.217 1.092 -1.980", "H -2.272 0.823 -0.206", "H 0.156 -2.198 -0.134", "H 1.815 -0.481 1.826", "H -0.384 0.344 2.561"], "the reactants' complex": ["O -0.006 -1.597 -0.006", "Si 0.893 -1.725 1.370", "O 0.600 -3.259 1.913", "O 2.480 -1.664 0.961", "Sb 0.335 0.154 3.066", "O -0.942 1.617 0.369", "O -1.934 1.784 -0.650", "C -2.653 0.667 -0.879", "C -3.759 0.940 -1.851", "O -2.430 -0.402 -0.343", "O 1.291 1.666 -1.009", "O 1.032 -0.633 -2.359", "O 3.394 0.838 0.572", "H -0.871 -1.125 0.001", "H 1.058 -3.543 2.719", "H 2.866 -0.757 0.813", "H -1.271 -0.436 3.236", "H 0.886 -0.853 4.349", "H -0.086 1.662 -0.171", "H -3.767 0.142 -2.607", "H -4.711 0.898 -1.297", "H -3.657 1.923 -2.326", "H 1.398 2.443 -1.579", "H 1.243 0.876 -1.616", "H 1.875 -1.060 -2.575", "H 0.704 -1.100 -1.554", "H 3.362 1.305 1.421", "H 2.671 1.239 0.033"], "saddle 1": ["O -1.603 -2.222 0.692", "Si -1.104 -1.727 -0.815", "O 0.550 -1.535 -1.050", "O -1.149 -3.252 -1.586", "Sb -2.977 -0.677 -2.319", "O -1.002 0.210 -0.063", "O -0.053 0.493 1.021", "C -0.593 0.396 2.243", "C 0.382 0.844 3.291", "O -1.723 -0.008 2.451", "O 2.774 -0.373 0.065", "O 2.331 2.159 -0.754", "O -0.063 1.821 -1.615", "H -1.838 -1.512 1.319", "H 0.948 -2.305 -1.485", "H -1.998 -3.714 -1.547", "H -1.915 -0.608 -3.668", "H -2.750 0.988 -1.986", "H -0.549 1.051 -0.899", "H 0.042 1.820 3.672", "H 1.398 0.946 2.891", "H 0.364 0.124 4.122", "H 1.936 -0.783 -0.259", "H 2.713 -0.414 1.032", "H 2.968 2.369 -1.455", "H 2.571 1.245 -0.437", "H -0.558 2.655 -1.566", "H 0.896 2.007 -1.296"], "the products' complex": ["O -2.303 1.451 -1.715", "Si -1.202 0.249 -1.736", "O -1.680 -0.785 -2.912", "O 0.272 0.907 -2.035", "Sb -1.784 -2.366 0.357", "O -1.103 -0.526 -0.295", "O 1.845 -0.329 1.413", "C 1.191 0.569 1.941", "C 1.710 1.433 3.053", "O -0.047 0.853 1.582", "O 1.973 -1.084 -1.241", "O 0.263 -2.723 -2.723", "O -1.737 3.006 0.482", "H -2.200 2.080 -0.958", "H -1.074 -1.564 -2.992", "H 1.026 0.302 -1.838", "H -0.197 -2.844 0.816", "H -2.065 -1.724 1.928", "H -0.396 0.247 0.836", "H 1.633 2.491 2.759", "H 2.751 1.180 3.287", "H 1.079 1.293 3.944", "H 1.892 -0.908 -0.274", "H 2.924 -1.123 -1.424", "H 0.915 -2.258 -2.149", "H -0.058 -3.463 -2.185", "H -1.138 2.452 1.017", "H -2.493 3.184 1.063"], "saddle 2": ["O -1.690 -0.128 -3.134", "Si -0.603 -0.023 -1.820", "O 0.492 1.014 -2.520", "O -1.735 0.661 -0.782", "Sb -0.140 -2.593 -1.667", "O 0.635 0.027 -0.115", "O 0.640 1.215 0.715", "C 1.610 2.086 0.390", "C 1.661 3.222 1.366", "O 2.341 1.946 -0.574", "O 1.077 -1.661 1.576", "O -1.237 -2.640 1.977", "O -2.478 -0.279 1.664", "H -1.306 -0.443 -3.965", "H 1.272 1.227 -1.972", "H -2.567 0.876 -1.233", "H 0.204 -2.623 -3.353", "H 1.531 -2.482 -1.288", "H 1.671 -2.330 1.194", "H 1.763 4.164 0.810", "H 2.562 3.090 1.988", "H 0.777 3.249 2.014", "H 0.875 -0.893 0.774", "H 0.170 -2.127 1.759", "H -1.759 -1.797 1.865", "H -1.459 -3.181 1.201", "H -2.144 0.338 2.333", "H -2.163 0.085 0.799"], "intermediate 1": ["O -1.967 -1.966 0.749", "Si -0.981 -1.679 -0.574", "O -1.219 -3.233 -1.292", "O 0.672 -1.961 -0.371", "Sb -1.862 -0.457 -2.748", "O -0.668 0.104 -0.007", "O 0.141 0.311 1.217", "C -0.600 0.518 2.315", "C 0.264 0.899 3.481", "O -1.813 0.408 2.343", "O 2.866 -0.415 -0.643", "O 2.306 1.865 -1.855", "O -0.019 2.272 -1.163", "H -2.142 -1.178 1.295", "H -2.145 -3.460 -1.453", "H 0.928 -2.868 -0.599", "H -2.617 0.898 -2.007", "H -3.325 -1.358 -2.672", "H -0.322 1.384 -0.729", "H 0.124 1.977 3.663", "H 1.326 0.702 3.289", "H -0.078 0.352 4.370", "H 2.035 -0.946 -0.523", "H 3.202 -0.265 0.254", "H 2.904 2.549 -1.516", "H 2.560 1.011 -1.385", "H 1.010 2.129 -1.488", "H -0.578 2.409 -1.949"], "saddle 3": ["O -1.789 0.604 -0.863", "Si -0.508 -0.030 -1.774", "O 0.424 1.087 -2.602", "O -1.557 -0.390 -3.097", "Sb 0.153 -2.620 -1.592", "O 0.547 -0.033 -0.297", "O 0.596 1.253 0.560", "C 1.617 2.049 0.262", "C 1.740 3.182 1.245", "O 2.362 1.883 -0.694", "O 1.074 -1.660 1.812", "O -1.284 -2.518 1.906", "O -2.615 -0.474 1.423", "H -2.593 0.736 -1.389", "H 1.224 1.359 -2.112", "H -1.104 -0.702 -3.893", "H 0.571 -2.639 -3.262", "H 1.807 -2.495 -1.147", "H 0.972 -1.054 1.033", "H 1.831 4.123 0.685", "H 2.670 3.031 1.818", "H 0.890 3.227 1.936", "H 1.271 -1.085 2.568", "H -0.282 -2.199 1.912", "H -1.870 -1.649 1.699", "H -1.380 -3.122 1.145", "H -2.494 0.179 2.130", "H -2.274 -0.043 0.587"], "saddle 4": ["O 2.833 -2.015 1.538", "Si 1.741 -1.124 2.362", "O 2.059 -1.481 3.938", "O 1.924 0.495 2.196", "Sb -0.642 -1.747 1.547", "O -1.791 -0.399 -0.389", "O -2.491 0.619 -1.507", "C -2.284 1.886 -1.228", "C -3.066 2.803 -2.140", "O -1.555 2.306 -0.333", "O 1.088 1.557 -0.137", "O 2.180 -2.673 -0.965", "O 0.577 -0.585 -1.735", "H 2.612 -2.274 0.598", "H 1.606 -0.959 4.617", "H 1.617 0.921 1.352", "H -0.633 -3.372 2.092", "H -1.470 -1.145 2.914", "H -0.963 -0.565 -0.929", "H -2.382 3.566 -2.538", "H -3.555 2.262 -2.959", "H -3.830 3.310 -1.528", "H 0.145 1.845 -0.129", "H 1.597 2.328 -0.433", "H 1.627 -3.469 -0.962", "H 1.589 -1.951 -1.292", "H 0.556 -0.361 -2.678", "H 0.910 0.224 -1.272"], "intermediate 2": ["O -1.834 2.196 -1.203", "Si -0.308 1.797 -0.892", "O 0.111 1.596 0.642", "O 0.675 2.710 -1.769", "Sb -0.004 -0.696 -1.809", "O 1.192 -1.597 -0.488", "O -2.384 -0.683 1.983", "C -1.284 -1.283 1.916", "C -1.239 -2.788 2.080", "O -0.168 -0.698 1.683", "O -3.541 1.232 0.505", "O 3.226 2.231 -1.640", "O 3.553 -0.179 -0.435", "H -2.541 1.830 -0.575", "H -0.073 0.706 1.134", "H 3.789 -0.079 0.500", "H -1.312 -1.753 -1.874", "H 0.889 -1.031 -3.190", "H 0.807 -1.413 0.409", "H -1.134 -3.236 1.077", "H -0.360 -3.090 2.668", "H -2.158 -3.172 2.542", "H -3.067 0.555 1.059", "H -4.274 0.753 0.088", "H 3.692 2.884 -1.095", "H 1.676 2.554 -1.711", "H 2.717 -0.708 -0.431", "H 3.355 1.362 -1.174"], "saddle 5": ["O 0.176 0.604 3.021", "Si 0.938 -0.255 1.895", "O 1.580 0.433 0.617", "O 1.958 -1.223 2.718", "Sb -0.928 -1.890 0.967", "O -0.942 -2.210 -0.982", "O 0.341 1.340 -1.251", "C -0.942 1.329 -1.111", "C -1.748 1.832 -2.281", "O -1.503 0.889 -0.084", "O 3.357 -1.144 -0.826", "O -1.749 2.223 2.267", "O 1.097 -1.164 -2.454", "H -0.565 1.242 2.781", "H 0.956 0.879 -0.262", "H 2.618 -1.740 2.228", "H -2.542 -1.497 1.212", "H -0.846 -3.492 1.496", "H -0.158 -1.815 -1.451", "H -1.828 1.009 -3.013", "H -1.244 2.673 -2.776", "H -2.761 2.117 -1.967", "H 3.506 -1.946 -0.302", "H 2.828 -0.556 -0.239", "H -1.823 1.835 1.364", "H -2.597 2.033 2.698", "H 0.881 -0.223 -2.308", "H 1.940 -1.281 -1.957"], "intermediate 3": ["O 1.149 -2.381 -0.992", "Si 1.115 -1.029 -0.121", "O 2.354 -1.080 0.929", "O 0.782 0.370 -0.750", "Sb -0.977 -1.443 1.548", "O -0.638 -2.837 -2.849", "O 2.532 1.376 1.993", "C 2.027 2.431 1.592", "C 2.211 3.738 2.309", "O 1.277 2.510 0.518", "O -1.641 1.072 -1.621", "O -2.549 -2.306 0.689", "O -2.704 -1.371 -1.882", "H 0.462 -2.558 -1.711", "H 2.506 -0.197 1.366", "H -1.526 1.546 -2.458", "H -1.700 -0.096 2.271", "H -0.858 -2.513 2.844", "H -0.891 -3.773 -2.863", "H 1.236 4.069 2.700", "H 2.559 4.506 1.602", "H 2.923 3.630 3.135", "H -1.453 -2.350 -2.562", "H -0.719 0.833 -1.324", "H -2.375 -0.430 -1.840", "H -2.650 -1.979 -0.241", "H -3.570 -1.340 -2.317", "H 1.119 1.603 0.035"], "held point 1": ["O -1.563 -0.869 0.742", "Si -0.117 -0.519 1.379", "O 0.933 -1.748 1.422", "O -0.081 0.489 2.563", "Sb 0.923 0.793 -0.823", "O -1.661 -1.930 -1.663", "O 1.408 3.330 1.753", "C 0.245 3.707 1.893", "C -0.199 5.124 1.651", "O -0.730 2.903 2.267", "O -0.838 -4.583 -1.310", "O 1.438 -3.020 -0.829", "O 0.775 -0.669 -2.214", "H -1.630 -1.332 -0.153", "H 1.101 -2.297 0.591", "H -0.417 1.913 2.395", "H 2.544 1.218 -1.030", "H 0.147 2.051 -1.642", "H -1.445 -2.885 -1.593", "H 0.655 5.760 1.392", "H -0.935 5.137 0.831", "H -0.703 5.514 2.549", "H -1.210 -5.050 -0.545", "H -0.880 -5.220 -2.042", "H 0.700 -3.641 -1.016", "H 1.298 -2.271 -1.450", "H 1.091 -0.389 -3.089", "H -0.846 -1.516 -2.027"], "intermediate 4": ["O -2.668 0.028 -0.057", "Si -1.298 0.858 0.092", "O -0.629 1.396 -1.275", "O -1.471 1.991 1.218", "Sb 0.524 -0.749 1.088", "O -3.137 -1.500 -2.130", "O 1.934 1.071 1.455", "C 1.771 2.110 2.186", "C 3.029 2.839 2.601", "O 0.652 2.528 2.577", "O -0.714 -2.694 -1.921", "O 0.313 -0.385 -2.956", "O -0.507 -2.518 0.723", "H -2.857 -0.535 -0.873", "H -0.289 0.738 -1.961", "H -0.653 2.222 1.774", "H 0.723 -1.033 2.727", "H 1.893 -1.229 0.255", "H -2.290 -2.013 -2.173", "H 3.535 2.241 3.377", "H 3.718 2.925 1.749", "H 2.799 3.831 3.008", "H -0.608 -2.720 -0.925", "H -0.477 -3.574 -2.250", "H -0.011 -1.264 -2.635", "H -0.051 -0.291 -3.850", "H -0.058 -3.276 1.131", "H -3.173 -0.995 -2.956"], "saddle 6": ["O 0.468 0.131 -2.040", "Si 1.181 -0.950 -1.067", "O 2.801 -1.176 -0.961", "O 0.843 -2.406 -1.796", "Sb -0.187 -1.384 1.126", "O -1.466 -2.798 0.291", "O 1.745 0.887 0.156", "C 1.708 1.037 1.409", "C 2.357 2.250 2.020", "O 1.108 0.220 2.184", "O -2.763 -1.428 -1.650", "O -2.914 1.070 -0.520", "O -0.631 2.394 -1.198", "H 0.175 1.023 -1.697", "H 3.285 -0.459 -0.525", "H -0.075 -2.548 -2.071", "H -1.430 -0.402 1.669", "H 0.330 -2.356 2.390", "H -2.100 -3.127 0.948", "H 2.648 2.059 3.062", "H 3.222 2.570 1.425", "H 1.615 3.066 2.014", "H -2.169 -1.427 -2.415", "H -2.304 -1.990 -0.968", "H -2.853 0.171 -0.935", "H -2.903 0.898 0.435", "H -0.211 2.708 -0.382", "H -1.478 1.966 -0.905"], "saddle 7": ["O 1.428 -2.760 0.502", "Si 0.024 -2.131 1.052", "O -0.873 -3.357 1.689", "O -0.854 -1.555 -0.212", "Sb 0.515 -0.139 2.620", "O -0.220 1.588 0.978", "O -1.083 2.441 -0.202", "C -2.130 1.770 -0.611", "C -2.990 2.573 -1.559", "O -2.420 0.622 -0.276", "O 1.802 1.102 -0.720", "O 0.458 -0.500 -2.419", "O 3.378 -0.939 0.241", "H 2.188 -2.122 0.382", "H -0.498 -3.864 2.426", "H -1.418 -0.745 -0.110", "H -0.918 -0.212 3.538", "H 1.508 -0.940 3.771", "H 0.581 1.461 0.380", "H -3.962 2.743 -1.070", "H -2.538 3.537 -1.821", "H -3.161 1.973 -2.465", "H 2.198 1.871 -1.158", "H 1.353 0.575 -1.435", "H 1.025 -1.150 -2.861", "H -0.004 -1.001 -1.709", "H 3.714 -0.709 1.120", "H 2.896 -0.134 -0.069"]}, "run_times": ["search by a learned potential (OrbMol-v2) plus a model of solvation, 3 runs (28 atoms): 336 to 1,273 s each on 32 vCPUs (AMD EPYC, Intel Xeon).", "convergence of saddles, with the descents to their ends, by B3LYP-D4 in C-PCM water, in PySCF, 13 runs (28 atoms): 531 to 2,461 s each on 8 vCPUs (AMD EPYC, Intel Xeon).", "relaxation of the lowest candidates by B3LYP-D4 in C-PCM water, in PySCF, 8 runs (28 atoms): 96 to 761 s each on 8 vCPUs (AMD EPYC, Intel Xeon).", "vibrations by B3LYP-D4 in C-PCM water, in PySCF, 14 runs (28 atoms): 526 to 817 s each on 32 vCPUs (AMD EPYC, Intel Xeon).", "def2-TZVPD single points in PySCF, in four functionals in SMD water, and in ωB97M-V also in C-PCM and a vacuum, 18 runs (28 atoms): 520 to 1,004 s each on 8 vCPUs (AMD EPYC, Intel Xeon).", "search by a learned potential (OrbMol-v2) plus a model of solvation, 3 runs (8 to 10 atoms): 22 to 279 s each on 4 vCPUs (AMD EPYC).", "relaxation of the lowest candidates by B3LYP-D4 in C-PCM water, in PySCF, 5 runs (8 to 18 atoms): 30 to 246 s each on 4 vCPUs (AMD EPYC).", "vibrations by B3LYP-D4 in C-PCM water, in PySCF, 4 runs (8 to 11 atoms): 50 to 209 s each on 4 vCPUs (AMD EPYC).", "search by a learned potential (OrbMol-v2) plus a model of solvation, 3 runs (11 to 18 atoms): 100 to 634 s each on 16 vCPUs (AMD EPYC).", "vibrations by B3LYP-D4 in C-PCM water, in PySCF (18 atoms): 214 s on 16 vCPUs (AMD EPYC).", "def2-TZVPD single points in PySCF, in four functionals in SMD water, and in ωB97M-V also in C-PCM and a vacuum, 5 runs (8 to 18 atoms): 44 to 325 s each on 4 vCPUs (AMD EPYC)."]}